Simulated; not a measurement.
{"formula": "NaNb3O8", "space_group": "Ibam", "property": "quasiparticle band gap", "method": {"name": "G₀W₀ from r²SCAN, without phonons or spin–orbit coupling, but for the values that name the coupling", "program": "dft", "known_error": "In our tests on 47 oxides of early transition metals, G₀W₀ from r²SCAN was nearly always too wide: by 0.3 eV on average against ten band gaps, and by 1.2 against 37 edges of absorption. With Ti, V or Cr that is probably partly because our basis is incomplete."}, "notes": ["For the gap with spin–orbit coupling, each band edge is moved as the coupling moves it in r²SCAN.", "Excitons absorb light below this gap: by some tens of meV in a covalent semiconductor, by up to several tenths of an eV in an oxide, and by 1 to 4 eV where molecular ions or separate groups, such as NO₂⁻ or VO₄³⁻, hold them.", "The DFT code gives the quasiparticle levels, and our own scripts extrapolate them in plane waves and k-points and interpolate them onto a denser mesh of k-points.", "Coordinates of k are in the reciprocal axes of the conventional cell.", "The remaining notes are on the crystal's structure and ground state.", "A real form can lie above another if it is made at high pressure or temperature. DFT can also misrank two forms, as r²SCAN puts rutile above anatase, and hcp Co above bcc."], "caution": "Some of these results are doubtful; see the notes after them.", "values": {"band_gap_eV": 3.88, "gap_type": "indirect, but nearly direct", "valence_top_at": "Γ", "conduction_bottom_at": "near k = (0, 1, 0.25)", "least_direct_gap_eV": 3.94, "least_direct_gap_at": "zone-boundary point k = (0, 1, 0)", "numerical_error_eV": 0.08, "quasiparticle_weight_at_valence_top": 0.75, "quasiparticle_weight_at_conduction_bottom": 0.78, "gap_between_the_same_states_in_r²SCAN_eV": 2.79, "gap_between_the_same_states_with_bare_exchange_eV": 13.0, "band_gap_with_spin_orbit_eV": 3.88, "least_direct_gap_with_spin_orbit_eV": 3.94}, "structure": {"cell": {"a": 7.35, "b": 10.272, "c": 7.089}, "sites": [["Na", "4a", 0, 0, 0.25], ["Nb", "4b", 0.5, 0, 0.25], ["Nb", "8j", 0.2467, 0.2371, 0], ["O", "8j", 0.0183, 0.1653, 0], ["O", "8j", 0.1038, 0.5789, 0], ["O", "16k", 0.1992, 0.3619, 0.1995]], "relaxed_in": "r²SCAN", "starting_structure": "a measured one from the Crystallography Open Database"}, "ground_state": {"method": "r²SCAN", "program": "dft", "energy_above_hull_meV_per_atom": 13, "band_gap_eV": 2.77, "magnetic_order": "none"}, "notes_on_the_results": {"notes": ["Other k-points, in another valley or along a flat band, lie so near an edge in energy that whether the gap is direct is too close to tell. Taken at face value, the valence band is about as high at a point near k = (0.58, 0, 0) as at Γ.", "In r²SCAN the valence-band top is at a point near k = (0, 0.44, 0), where G₀W₀'s band is too near its own top to tell which is higher.", "On 16 k-points, with the screening and the empty bands cut off at 100 eV, G₀W₀'s gap is an unconverged 3.58 eV. Extrapolating the mesh, from 8 and 16 points, changes that by −0.01 eV. Extrapolating the basis, by runs with harder PAW files and cutoffs of up to 260 eV on a coarser mesh, and by a remainder that is fitted to higher cutoffs in small cells, changes it by +0.32 eV. An edge lies between the mesh's points, where the correction is interpolated. The numerical error is about ±0.08 eV, mostly from the basis.", "Spin–orbit coupling changes r²SCAN's gap by under 0.02 eV.", "The remaining notes are on the crystal's structure and ground state.", "The crystal lies 13 meV per atom above another structure of this formula, one built by analogy with a form of LiNb₃O₈, in space group P2_1/c."]}, "run_times": {"this_property": ["G₀W₀@r²SCAN quasiparticle energies with their ground state, 4 runs (24 atoms): from 22 s (4 k-points, 704 bands, 100 eV screening cutoff) to 1.7 min (4 k-points, 1,384 bands, 165 eV screening cutoff) on 4 vCPUs (Intel Xeon), summing to 3.8 min.", "G₀W₀@r²SCAN quasiparticle energies with their ground state, 2 runs (24 atoms): 18 s (16 k-points, 704 bands, 100 eV screening cutoff) and 2.1 min (4 k-points, 2,643 bands, 260 eV screening cutoff) on 16 vCPUs (Intel Xeon).", "r²SCAN single point with band energies, 2 runs (24 atoms, 45 k-points): 9 s (bands at 1 k-point) and 13 s (bands at 4 k-points) on 4 vCPUs.", "r²SCAN+SOC single point with band energies (24 atoms, 45 k-points, with a search for the band edges over many further k-points): 32 s on 16 vCPUs (Intel Xeon).", "Together these used 63 vCPU-minutes."]}}